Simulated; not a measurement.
{"formula": "SrZrTeO6", "space_group": "P-31c", "property": "large polarons", "method": {"name": "r²SCAN, by Fröhlich's model and Feynman's solution of it, from the band masses, the Born charges and the vibrations at Γ", "program": "dft", "known_error": "In our tests on six simple semiconductors and halides, the electrons' coupling lay within 20% of the value that follows from measurements in five (listed by Devreese, arXiv:cond-mat/0004497) and was half of it in CuCl (whose measured phonon we took from memory), and holes, edges of d or f bands and compounds of Pb, Bi or Po weren't tested."}, "notes": ["Spin–orbit coupling is left out. Where an edge is made of the levels of Te, other than s levels, it can change that carrier's mass severalfold, and the other values change with the mass.", "Masses are in electron masses, at the polar phonons' energy from each band edge, and α is the Fröhlich coupling. The model leaves out short-range forces, which can trap a carrier whatever its α.", "The remaining notes are on the crystal's structure and ground state.", "The gap in r²SCAN is typically 20 to 30% too narrow, by our tests."], "values": {"electron_frohlich_coupling": 3.13, "electron_polaron_binding_meV": 186, "electron_polaron_mass_m_e": 1.7, "hole_frohlich_coupling": 5.88, "hole_polaron_binding_meV": null, "hole_polaron_mass_m_e": null, "mean_longitudinal_polar_phonon_meV": 59}, "structure": {"cell": {"a": 5.418, "c": 10.512}, "sites": [["Sr", "2b", 0, 0, 0], ["Zr", "2c", "1/3", "2/3", 0.25], ["Te", "2d", "2/3", "1/3", 0.25], ["O", "12i", 0.0242, 0.3891, 0.6465]], "relaxed_in": "r²SCAN", "starting_structure": "a calculated one from the Alexandria database"}, "ground_state": {"method": "r²SCAN", "program": "dft", "energy_above_hull_meV_per_atom": 21, "magnetic_order": "none"}, "notes_on_the_results": {"notes": ["ε∞ is 3.41 and ε₀ is 11.2, and 1/ε∞ − 1/ε₀, as a mean over directions, is 0.205. The longitudinal polar modes that screen most lie between 19 and 89 meV. One mean stands for them only roughly.", "Electrons, at Γ: the conductivity mass is 0.79, and α uses ⟨√m⟩² = 0.86. Summed over the polar modes, α is 3.13, and with a mean phonon of 57 meV the length √(ħ/2mω) is 8.8 Å. The polaron is bound by 186 meV, and its mass is 1.7. With the band's anisotropy, the coupling is taken to add to the polaron's mass as α = 3.48 would in a round band. By direction and band, the masses run from about 0.56 to 2.8 or more, so one mass stands for them only roughly.", "Holes, at M: the conductivity mass is 3.1, and α uses ⟨√m⟩² = 3.2. Summed over the polar modes, α is 5.88, and with a mean phonon of 59 meV the length √(ħ/2mω) is 4.5 Å. The polaron is bound by 384 meV, and its mass is 20. The polaron's binding and mass count as no value, since so strongly coupled a carrier may well trap itself and hop, which a large polaron's model doesn't describe. Another valley at Γ, 0.12 eV further from the gap, is left out."]}, "run_times": {"this_property": ["r²SCAN DFPT Γ-point phonons, permittivity and Born charges with their ground state (18 atoms, 48 k-points, further k-points of its own for the field's response): 1.8 min on 16 vCPUs (Intel Xeon).", "r²SCAN single point with band energies, 2 runs (18 atoms, 48 k-points): 5 s (bands at 56 k-points) and 6 s (bands at 98 k-points) on 16 vCPUs (AMD EPYC).", "r²SCAN single point with band energies, 3 runs (18 atoms, 48 k-points): from 8 s (bands at 1 k-point) to 8 s (bands at 3 k-points) on 4 vCPUs (Intel Xeon), summing to 24 s.", "Together these used 34 vCPU-minutes."]}}